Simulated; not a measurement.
{"formula": "La2Pt4AgSi3", "space_group": "P-4m2", "property": "plasma frequency and Fermi velocity", "method": {"name": "r²SCAN", "program": "The DFT code and BoltzTraP2 26.3.1", "known_error": "In our tests on 28 metals, its plasma frequencies missed the measured ones by 13% in the median and were mostly too high, most of all in the magnets Fe and FeSn, at 1.7 and 2.6 times the measured."}, "notes": ["BoltzTraP2 interpolated the bands from 276 irreducible k-points. The sums over the Fermi surface are at 300 K, without spin–orbit coupling. The plasma frequency is Drude's, unscreened. All electrons are taken to have one mean free path λ, which isn't calculated. Correlations that make electrons heavier are left out."], "structure": {"cell": {"a": 4.329, "c": 10.133}, "sites": [["La", "2g", 0, 0.5, 0.254], ["Pt", "1a", 0, 0, 0], ["Pt", "1b", 0.5, 0.5, 0], ["Pt", "2g", 0, 0.5, 0.6461], ["Ag", "1c", 0.5, 0.5, 0.5], ["Si", "1d", 0, 0, 0.5], ["Si", "2g", 0, 0.5, 0.8785]], "relaxed_in": "r²SCAN", "starting_structure": "a calculated one from the Alexandria database"}, "values": {"plasma_frequency_eV": 4.3, "rms_fermi_velocity_1e5_m_per_s": 5.93, "resistivity_times_mean_free_path_1e-16_ohm_m2": 16.4, "lowest_plasma_frequency_eV": 2.93, "highest_plasma_frequency_eV": 4.84, "resistivity_times_mean_free_path_along_best_axis_1e-16_ohm_m2": 12.8, "resistivity_times_mean_free_path_along_worst_axis_1e-16_ohm_m2": 37.8}, "ground_state": {"method": "r²SCAN", "program": "dft", "energy_above_hull_meV_per_atom": 73, "magnetic_order": "none"}, "notes_on_the_results": {"notes": ["The plasma frequency is 4.84 eV in the ab plane and 2.93 along c, with a root mean square of 4.30. On their own k-mesh, these sums have 0.38 states per eV and atom at the Fermi level.", "The resistivity times λ is 12.8 × 10⁻¹⁶ Ω m² in the ab plane and 37.8 along c, with a harmonic mean of 16.4."]}, "run_times": {"this_property": ["r²SCAN single point with band energies (10 atoms, 256 k-points, bands at 50 k-points): 27 s on 4 vCPUs (AMD EPYC).", "r²SCAN single point with band energies, 4 runs (10 atoms, 256 k-points): from 13 s (bands at 126 k-points) to 32 s (bands at 320 k-points) on 16 vCPUs (AMD EPYC), summing to 90 s.", "BoltzTraP2, band interpolation and Boltzmann transport, 3 runs (10 atoms, 7 bands): from 3 s (50 irreducible k-points) to 5 s (276 irreducible k-points) on 4 vCPUs (Intel Xeon), summing to 12 s.", "Together these used 27 vCPU-minutes."]}}